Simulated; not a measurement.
{"formula": "Y2Au4InAl3", "space_group": "P-4m2", "property": "plasma frequency and Fermi velocity", "method": {"name": "r²SCAN", "program": "The DFT code and BoltzTraP2 26.3.1", "known_error": "In our tests on 28 metals, its plasma frequencies missed the measured ones by 13% in the median and were mostly too high, most of all in the magnets Fe and FeSn, at 1.7 and 2.6 times the measured."}, "notes": ["BoltzTraP2 interpolated the bands from 1650 irreducible k-points. The sums over the Fermi surface are at 300 K, without spin–orbit coupling. The plasma frequency is Drude's, unscreened. All electrons are taken to have one mean free path λ, which isn't calculated. Correlations that make electrons heavier are left out."], "values": {"plasma_frequency_eV": 5.56, "rms_fermi_velocity_1e5_m_per_s": 7.46, "resistivity_times_mean_free_path_1e-16_ohm_m2": 12.4, "lowest_plasma_frequency_eV": 5.1, "highest_plasma_frequency_eV": 5.78, "resistivity_times_mean_free_path_along_best_axis_1e-16_ohm_m2": 11.4, "resistivity_times_mean_free_path_along_worst_axis_1e-16_ohm_m2": 15.1}, "structure": {"cell": {"a": 4.333, "c": 10.812}, "sites": [["Y", "2g", 0, 0.5, 0.2411], ["Au", "1a", 0, 0, 0], ["Au", "1b", 0.5, 0.5, 0], ["Au", "2g", 0, 0.5, 0.6491], ["In", "1c", 0.5, 0.5, 0.5], ["Al", "1d", 0, 0, 0.5], ["Al", "2g", 0, 0.5, 0.8745]], "relaxed_in": "r²SCAN", "starting_structure": "a calculated one from the Alexandria database"}, "ground_state": {"method": "r²SCAN", "program": "dft", "energy_above_hull_meV_per_atom": 34, "magnetic_order": "none"}, "notes_on_the_results": {"notes": ["The plasma frequency is 5.78 eV in the ab plane and 5.10 along c, with a root mean square of 5.56. On their own k-mesh, these sums have 0.43 states per eV and atom at the Fermi level.", "The resistivity times λ is 11.4 × 10⁻¹⁶ Ω m² in the ab plane and 15.1 along c, with a harmonic mean of 12.4."]}, "run_times": {"this_property": ["r²SCAN single point with band energies (10 atoms, 256 k-points, bands at 50 k-points): 31 s on 4 vCPUs (AMD EPYC).", "r²SCAN single point with band energies, 9 runs (10 atoms, 256 k-points): from 14 s (bands at 252 k-points) to 43 s (bands at 825 k-points) on 16 vCPUs (AMD EPYC), summing to 4.5 min.", "BoltzTraP2, band interpolation and Boltzmann transport, 5 runs (10 atoms, 6 bands): from 7 s (105 irreducible k-points) to 22 s (1,650 irreducible k-points) on 4 vCPUs (AMD EPYC), summing to 55 s.", "Together these used 77 vCPU-minutes."]}}